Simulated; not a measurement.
{"formula": "ZnSbBO5", "space_group": "C2/c", "property": "orbital make-up of the electronic states", "method": {"name": "r²SCAN, with Löwdin's projections of the states", "program": "our DFT code", "known_error": "In our tests on 61 crystals, our DFT code and VASP agreed within 0.05 eV on a centre and 1 point on a share nine times in ten, but another choice of orbitals often changes a share by 10 to 60% of itself, and typically moves a centre by 0.1 eV, or by 0.3 for an early metal's d and 0.7 for a metal's p."}, "notes": ["Our DFT code projects the states on free atoms' orbitals, made orthogonal by Löwdin's method, and our own script averages over energy, so counts and shares are approximate.", "A shell's centre is the mean energy of the middle 80% of its filled states, over all its element's atoms, and its marks are the means around their 10% and 90% points. Its count includes its share of the bonds, so a formally empty shell has one too.", "What a shell has below the lowest energy that is counted, as in the 2s bands of N, O and F, is left out, so its count can be short.", "In our tests against measurement (in arXiv:1505.05245 and arXiv:2007.11150), r²SCAN put the d states of Zn and Cd 1.6 to 3.2 eV too high.", "Energies are from the valence-band top, and states are counted down to −12 eV, or −17 for Zn 3d and Sb 5s. A shell may have gaps between its marks, so its centre is a mean and needn't be a level. Weight in a distant band can pull a mark far out, and the centre too.", "The shares of the highest filled and the lowest empty state are means over any states that are degenerate with them. Those within 0.3 eV can differ, since a flatter band nearby can outweigh that state.", "These states are calculated without spin–orbit coupling, which would split Sb 5p.", "The remaining notes are on the crystal's structure and ground state.", "The gap in r²SCAN is typically 20 to 30% too narrow, by our tests."], "caution": "Some of these results are doubtful; see the notes after them.", "values": {"filled_shells": {"Zn 3d": {"electrons_per_atom": 9.9, "centre_eV": -4.66, "lower_mark_eV": -5.7, "upper_mark_eV": -2.8}, "Sb 5s": {"electrons_per_atom": 0.7, "centre_eV": -9.04, "lower_mark_eV": -10.1, "upper_mark_eV": -4.9}, "Sb 5p": {"electrons_per_atom": 1.1, "centre_eV": -5.69, "lower_mark_eV": -7.8, "upper_mark_eV": -2.4}, "B 2p": {"electrons_per_atom": 1.0, "centre_eV": -5.3, "lower_mark_eV": -7.7, "upper_mark_eV": -2.9}, "O 2p": {"electrons_per_atom": 5.1, "centre_eV": -3.08, "lower_mark_eV": -7.0, "upper_mark_eV": -0.7}}, "shares_within_0.3_eV_of_the_valence_band_top_percent": {"O 2p": 90, "Zn 3d": 8, "the rest": 2}, "shares_within_0.3_eV_of_the_conduction_band_bottom_percent": {"Sb 5s": 30, "O 2p": 19, "the rest": 50}, "shares_of_the_highest_filled_state_percent": {"O 2p": 92, "Zn 3d": 7, "the rest": 1}, "shares_of_the_lowest_empty_state_percent": {"Sb 5s": 29, "O 2p": 16, "the rest": 54}}, "structure": {"cell": {"a": 6.552, "b": 7.883, "c": 7.088, "beta": 116.46}, "sites": [["Zn", "4e", 0, 0.3478, 0.25], ["Sb", "4a", 0, 0, 0], ["B", "4e", 0, 0.6785, 0.25], ["O", "4e", 0, 0.107, 0.25], ["O", "8f", 0.1009, 0.2198, 0.64], ["O", "8f", 0.172, 0.4455, 0.9002]], "relaxed_in": "r²SCAN", "starting_structure": "a calculated one from the Alexandria database"}, "ground_state": {"method": "r²SCAN", "program": "our DFT code", "energy_above_hull_meV_per_atom": 87, "magnetic_order": "none"}, "notes_on_the_results": {"notes": ["The rest of the states lies in shells that aren't named, such as most elements' outer s, or in no orbital, as between the atoms. At the conduction-band bottom it is so large that the named shells are a poor description. Most metals' empty p shells aren't projected on, so their neighbours' counts and shares take in part of that weight."]}, "run_times": {"this_property": ["Our DFT code, r²SCAN single point with density of states (16 atoms, 144 k-points, 1,296-point k-mesh for the density of states): 35 s on 16 vCPUs (Intel Xeon)."]}}